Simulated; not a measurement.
{"formula": "TlScGa2Br6", "space_group": "R3", "property": "electric field gradients and quadrupole couplings", "method": {"name": "r²SCAN+rVV10", "program": "dft", "known_error": "In our tests on 74 crystals, 83 quadrupole couplings of various elements lay typically 10% from the measured ones, and within 25% four times in five, though small ones can be far off."}, "notes": ["The gradients are for atoms at rest. Vzz is the tensor's principal value of largest size. A coupling is the size of eQVzz/h, for the isotope's tabulated quadrupole moment Q (Stone, IAEA, INDC(NDS)-0833, 2021). A site's number counts its element's sites in the structure's order.", "Spin–orbit coupling is left out, which can move the gradients at and beside Tl. In our tests it moved some heavy elements' by next to nothing, and Bi's in Bi₂Se₃ by over half.", "We haven't compared a gradient at Tl with measurement, so the known error doesn't cover it.", "The remaining notes are on the crystal's structure and ground state.", "The gap of a halide in r²SCAN+rVV10 is typically 25 to 35% too narrow, by our tests."], "caution": "Some of these results are doubtful; see the notes after them.", "structure": {"cell": {"a": 7.601, "c": 19.821}, "sites": [["Tl", "3a", 0, 0, 0], ["Sc", "3a", 0, 0, 0.489], ["Ga", "3a", 0, 0, 0.2929], ["Ga", "3a", 0, 0, 0.8095], ["Br", "9b", 0.0201, 0.7309, 0.4056], ["Br", "9b", 0.0157, 0.2957, 0.5621]], "relaxed_in": "r²SCAN+rVV10", "starting_structure": "a calculated one from the Alexandria database"}, "values": {"sites": {"Tl": {"Vzz_1e21_V_per_m2": 3.11, "asymmetry": 0.0}, "Sc": {"Vzz_1e21_V_per_m2": -0.105, "asymmetry": 0.0, "isotope": "45Sc", "quadrupole_coupling_size_MHz": 0.56, "highest_NQR_line_MHz": 0.12}, "Ga1": {"Vzz_1e21_V_per_m2": -0.111, "asymmetry": 0.0, "isotope": "69Ga", "quadrupole_coupling_size_MHz": 0.46, "highest_NQR_line_MHz": 0.23}, "Ga2": {"Vzz_1e21_V_per_m2": 0.83, "asymmetry": 0.0, "isotope": "69Ga", "quadrupole_coupling_size_MHz": 3.44, "highest_NQR_line_MHz": 1.72}, "Br1": {"Vzz_1e21_V_per_m2": -9.82, "asymmetry": 0.44, "Vzz_axis": "at 81° to its shortest bond (to Sc)", "isotope": "79Br", "quadrupole_coupling_size_MHz": 73.3, "highest_NQR_line_MHz": 37.8}, "Br2": {"Vzz_1e21_V_per_m2": 11.0, "asymmetry": 0.82, "Vzz_axis": "towards a neighbouring Sc", "isotope": "79Br", "quadrupole_coupling_size_MHz": 82.1, "highest_NQR_line_MHz": 45.4}}}, "ground_state": {"method": "r²SCAN+rVV10", "program": "dft", "energy_above_hull_meV_per_atom": 122, "magnetic_order": "none"}, "notes_on_the_results": {"notes": ["By Löwdin's projections, Br1's p orbital along the axis of Vzz holds 1.85 electrons, and the two across it 1.75 each on average; Br2's p orbital along the axis of Vzz holds 1.73 electrons, and the two across it 1.82 each on average. These counts move charge from anions to cations, so they compare only between sites with like neighbours, and to about 0.03 electron. In our tests an imbalance of under 0.2 electron followed the gradient poorly.", "Where the asymmetry is near 1, Vzz's sign and axis say little."]}, "run_times": {"this_property": ["r²SCAN+rVV10 single point with electric field gradients (10 atoms, 5×5×5 k-mesh): 59 s on 4 vCPUs (Intel Xeon).", "r²SCAN+rVV10 single point (10 atoms, 5×5×5 k-mesh): 70 s on 4 vCPUs (Intel Xeon).", "Together these used 8.6 vCPU-minutes."]}}